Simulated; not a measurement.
{"formula": "Zn3P2", "space_group": "P4_2/nmc", "property": "Bader charges", "method": {"name": "r²SCAN, with Bader's analysis of the density", "program": "our DFT code", "known_error": "In our tests on over 100 crystals, our DFT code's and VASP's mean charges of an element differed by 0.01 e in the median, and by about 0.3 e at most, in perchlorates, where our DFT code's match a calculation with all the electrons."}, "notes": ["Sites are numbered by element in the order of the structure's list, and are given only where an element's atoms differ by 0.05 e or more.", "A Bader charge is not an oxidation state: in a salt it's usually smaller, and in an alloy it also counts how the atoms share the space.", "Our own script averages the atoms' charges, and gives any maximum of the density on a bond between two like atoms of a non-metal or metalloid to those atoms."], "caution": "The crystal's structure or ground state is in some doubt; see the notes after the results.", "structure": {"origin_choice": 2, "cell": {"a": 8.03, "c": 11.336}, "sites": [["Zn", "8g", 0.25, 0.0332, 0.1352], ["Zn", "8g", 0.25, 0.5028, 0.3973], ["Zn", "8g", 0.25, 0.5335, 0.8568], ["P", "4c", 0.75, 0.25, 0.003], ["P", "4d", 0.25, 0.25, 0.4958], ["P", "8f", 0.0038, 0.9962, 0.25]], "relaxed_in": "r²SCAN", "starting_structure": "a measured one from the Crystallography Open Database"}, "values": {"mean_charges_e": {"Zn": 0.69, "P": -1.03}, "charges_of_unlike_sites_e": {"P1": -1.0, "P2": -1.01, "P3": -1.06}, "mean_basin_volumes_Å3": {"Zn": 14.3, "P": 24.3}}, "ground_state": {"method": "r²SCAN", "program": "our DFT code", "energy_above_hull_meV_per_atom": 0, "magnetic_order": "none"}, "notes_on_the_results": {"notes": ["The remaining notes are on the crystal's structure and ground state.", "Only estimates put some other structures of this formula higher, so one may still be lower. They rest partly on a stored DFT result in ABINIT's r²SCAN, shifted by a fit to the scale of our DFT code's r²SCAN, and partly on a structure that a learned potential relaxed, and DFT didn't.", "At its size, the gap in r²SCAN is typically 20 to 40% too narrow, by our tests, and can be under half the real one."]}, "run_times": {"this_property": ["Our DFT code, r²SCAN single point with Bader charges (40 atoms, 64 k-points): 34 s on 16 vCPUs (AMD EPYC)."]}}